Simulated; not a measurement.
{"formula": "Sr4As2O", "space_group": "I4/mmm", "property": "point defect", "of": {"defect": "S on As's site"}, "method": {"name": "r²SCAN+rVV10 supercell at one k-point, searched from several starting structures in PBEsol, corrected for its size, and set against HSE06's band edges", "program": "VASP 6.6.1, with our DFT code for the band edges and the permittivity, and pydefect 0.10.1 for the correction"}, "notes": ["Charges from +1 to −1 were calculated, in a supercell of 56 atoms whose images lie 9.7 Å apart. There, at one mean-value k-point, away from Γ, VASP relaxed eleven defect structures with PBEsol, and then, with r²SCAN+rVV10, the best at each charge that the defect held. A relaxation stops, often at its first step in the second functional, once it is predicted to gain under 4 meV more in the first or 8 meV in the second, and that gain is counted. One that runs out of steps may have up to 50 meV left. The size correction (after Kumagai and Oba) uses a static permittivity of 25 to 44 by axis.", "Only the nearest neighbours are listed, so longer bonds may be left out.", "The remaining notes are on the crystal's structure and ground state.", "The gap in r²SCAN+rVV10 is typically 20 to 30% too narrow, by our tests."], "caution": "Some of these results are doubtful; see the notes after them.", "structure": {"cell": {"a": 4.827, "c": 16.284}, "sites": [["Sr", "4c", 0, 0.5, 0], ["Sr", "4e", 0, 0, 0.1731], ["As", "4e", 0, 0, 0.364], ["O", "2a", 0, 0, 0]], "relaxed_in": "r²SCAN+rVV10", "starting_structure": "a calculated one from the Materials Project"}, "values": {"host_band_gap_eV": 1.83, "stable_charges": [1, 0], "transition_levels": [{"charges": "+1/0", "above_valence_band_eV": 1.82, "below_conduction_band_eV": 0.01, "kind": "shallow donor"}], "formation_energy_with_fermi_level_at_valence_band_top_eV": {"+1": -0.87, "0": 0.96}, "formation_energy_with_fermi_level_in_mid_gap_eV": 0.05, "growth_for_these_energies": {"favours_the_defect": "most", "chemical_potentials_from_elements_at_0_K_eV": {"S": -4.98, "As": -3.54}, "in_equilibrium_with": ["elemental Sr", "solid SrO from the Materials Project", "solid SrS from the Materials Project"]}}, "ground_state": {"method": "r²SCAN+rVV10", "program": "our DFT code", "energy_above_hull_meV_per_atom": 0, "magnetic_order": "none"}, "notes_on_the_results": {"notes": ["Aligned by the mean electrostatic potential, HSE06's valence-band top lies 0.24 eV below r²SCAN+rVV10's, and its conduction-band bottom 0.10 eV above r²SCAN+rVV10's, whose gap is 1.49 eV with the supercell's settings. Unless it is said below, a deep level stays put while those edges move, so its depth changes by that edge's shift.", "The level (+1/0) is shallow: no deeper state of its electron was found by a search that began in PBEsol, and a hydrogen-like model with a calculated band mass of 0.3 free-electron masses binds it by under 0.01 eV.", "At a charge of +1, it has 9 Sr at 3.12 to 3.61 Å, where As had 9 Sr at 3.11 to 3.47 Å.", "At a charge of −1 the extra electrons spread widely from each of the search's usual starting structures that settled in PBEsol, whose conduction band lies too low. So four distorted starting structures were relaxed again at a k-point where that band lies 0.29 eV higher. None gave a settled structure with those electrons localised in the gap. A DX centre isn't ruled out.", "With the Fermi level at the valence-band top, the formation energy is 3.93 eV at a charge of −1. By these runs that charge is never stable, and in a larger cell the defect may not keep it.", "O₂ is taken as no richer than at 1000 K and 1 bar, and all else is at 0 K. With the Fermi level less than 0.87 eV above the valence-band top its energy is below zero, so it would form until it had pushed the Fermi level back."], "on_the_method": {"known_error": "Twenty donors' levels were 0.15 eV from measured ones on average, but the seven deeper than 0.1 eV were 0.4 off and the worst 1.4; formation energies were 0.5 eV off for Schottky and Frenkel pairs, nearly all in halides, and a like calculation of neutral oxygen vacancies was 0.8 eV off."}}, "run_times": {"this_property": ["Our DFT code, r²SCAN single point, 2 runs (7 atoms): 6 s (75 k-points) and 7 s (243 k-points) on 4 vCPUs (AMD EPYC).", "Our DFT code, r²SCAN single point with band energies, 2 runs (7 atoms, 75 k-points): 6 s (bands at 6 k-points) and 13 s (bands at 39 k-points) on 4 vCPUs (AMD EPYC).", "Our DFT code, HSE06 single point with band energies (7 atoms, 75 k-points, bands at 1 k-point): 24 s on 16 vCPUs (AMD EPYC).", "Our DFT code, r²SCAN single point with band energies (7 atoms, 147 k-points, bands at 4 k-points): 8 s on 4 vCPUs (AMD EPYC).", "Our DFT code, r²SCAN DFPT Γ-point phonons, permittivity and Born charges with their ground state (7 atoms, 72 k-points, further k-points of its own for the field's response): 18 s on 16 vCPUs (AMD EPYC).", "Our DFT code, r²SCAN DFPT Γ-point phonons with their ground state (7 atoms, 392 k-points): 32 s on 16 vCPUs (AMD EPYC).", "pydefect, finite-size charge corrections, 10 runs: 2 to 3 s each on 4 vCPUs (AMD EPYC), summing to 23 s.", "Its runs, timed or not, include those on the perfect crystal, and any on an element, but not those behind its hull of competing phases."]}}